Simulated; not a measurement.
{"formula": "LaRu4P12", "space_group": "Im-3", "property": "formation and cohesive energy", "units": {"formation energy": "eV per atom", "cohesive energy": "eV per atom"}, "notes": ["These energies are for 0 K, without zero-point motion, and without spin–orbit coupling unless their method names it.", "The starting structure is a calculated one from the Materials Project, with 17 atoms in the primitive cell.", "Each ground state has the lowest of a few collinear magnetic orders, which needn't be the real crystal's.", "A method without structure_from relaxed the crystal itself. Its time sums all of its runs on this crystal, with any search of magnetic orders. A method with structure_from starts from that ground state, whose runs its time leaves out, and so does one with relaxed_again_from, which then relaxes the crystal by its own method. Runs on elements and free atoms, which many crystals share, are mostly left out too. Machines differ, so like runs' times can differ severalfold. K-points are counted before symmetry."], "calculated": {"the local density approximation": [{"method": "LDA", "program": "our DFT code", "notes": ["Its PAW files were made for PBE, and in tests two programs' LDA formation energies typically differed by 0.01 eV per atom, and by 0.02 in oxides."], "values": {"formation energy": -0.802}, "magnetic_order": "none", "vCPU_hours": 0.083, "longest_run": "Our DFT code, LDA single point (17 atoms, 32 k-points, spin-polarised): 14 s on 4 vCPUs (Intel Xeon)"}], "GGAs": [{"method": "AM05", "program": "VASP 6.6.1", "values": {"formation energy": -0.778}, "magnetic_order": "none"}, {"method": "BLYP", "program": "our DFT code", "values": {"formation energy": -0.564}, "magnetic_order": "none", "vCPU_hours": 0.098, "longest_run": "Our DFT code, BLYP single point (17 atoms, 7×7×7 k-mesh): 17 s on 4 vCPUs (Intel Xeon)"}, {"method": "PBE", "program": "our DFT code", "values": {"formation energy": -0.713}, "magnetic_order": "none", "vCPU_hours": 0.096, "longest_run": "Our DFT code, PBE single point (17 atoms, 7×7×7 k-mesh): 16 s on 4 vCPUs (Intel Xeon)"}, {"method": "PBEsol", "program": "our DFT code", "values": {"formation energy": -0.784}, "magnetic_order": "none", "vCPU_hours": 0.074, "longest_run": "Our DFT code, PBEsol single point (17 atoms, 7×7×7 k-mesh): 12 s on 4 vCPUs (Intel Xeon)"}, {"method": "revPBE", "program": "our DFT code", "values": {"formation energy": -0.665}, "magnetic_order": "none", "vCPU_hours": 0.12, "longest_run": "Our DFT code, revPBE single point (17 atoms, 32 k-points, spin-polarised): 14 s on 4 vCPUs (Intel Xeon)"}, {"method": "RPBE", "program": "our DFT code", "values": {"formation energy": -0.648}, "magnetic_order": "none", "vCPU_hours": 0.08, "longest_run": "Our DFT code, RPBE single point with band energies (17 atoms, 6×6×6 k-mesh, bands at 57 k-points): 16 s on 4 vCPUs (Intel Xeon)"}], "GGAs with dispersion forces": [{"method": "BEEF-vdW", "program": "VASP 6.6.1", "values": {"formation energy": -0.654}, "magnetic_order": "none"}, {"method": "optB86b-vdW", "program": "VASP 6.6.1", "values": {"formation energy": -0.724}, "magnetic_order": "none"}, {"method": "optB88-vdW", "program": "VASP 6.6.1", "values": {"formation energy": -0.687}, "magnetic_order": "none"}, {"method": "PBE+D3", "program": "our DFT code", "values": {"formation energy": -0.792}, "magnetic_order": "none", "vCPU_hours": 0.077, "longest_run": "Our DFT code, PBE+D3 single point with band energies (17 atoms, 6×6×6 k-mesh, bands at 57 k-points): 11 s on 4 vCPUs (AMD EPYC)"}, {"method": "rev-vdW-DF2", "program": "VASP 6.6.1", "values": {"formation energy": -0.724}, "magnetic_order": "none"}, {"method": "revPBE+D3", "program": "our DFT code", "values": {"formation energy": -0.831}, "magnetic_order": "none", "vCPU_hours": 0.089, "longest_run": "Our DFT code, revPBE+D3 single point (17 atoms, 7×7×7 k-mesh): 16 s on 4 vCPUs (Intel Xeon)"}, {"method": "rVV10", "program": "VASP 6.6.1", "values": {"formation energy": -0.628}, "magnetic_order": "none"}, {"method": "vdW-DF-cx", "program": "VASP 6.6.1", "values": {"formation energy": -0.749}, "magnetic_order": "none"}, {"method": "vdW-DF2", "program": "VASP 6.6.1", "values": {"formation energy": -0.519}, "magnetic_order": "none"}, {"method": "vdW-DF3-opt2", "program": "VASP 6.6.1", "values": {"formation energy": -0.73}, "magnetic_order": "none"}], "meta-GGAs": [{"method": "LAK", "program": "VASP 6.6.1", "values": {"formation energy": -0.67}, "magnetic_order": "none", "notes_on_the_results": {"notes": ["Its formation energy is from double hcp La (space group P6_3/mmc, antiferromagnetic in LAK, unlike the real metal), hcp Ru (space group P6_3/mmc) and black P (space group Cmce; measured enthalpies usually start from red P or else from white P, which lies higher)."]}}, {"method": "MS2", "program": "VASP 6.6.1", "values": {"formation energy": -0.683}, "magnetic_order": "none"}, {"method": "revTPSS", "program": "VASP 6.6.1", "notes": ["In our tests this functional took one or more elements, which it isn't run on, to energies that seem too low by over 0.1 eV per atom. A compound could do the same."], "values": {"formation energy": -0.689}, "magnetic_order": "none"}, {"method": "r²SCAN", "program": "our DFT code", "values": {"formation energy": -0.773, "cohesive energy": 4.88}, "magnetic_order": "none", "vCPU_hours": 0.12, "longest_run": "Our DFT code, r²SCAN single point with band energies (17 atoms, 6×6×6 k-mesh, bands at 57 k-points): 11 s on 16 vCPUs (AMD EPYC)"}, {"method": "r²SCAN", "program": "VASP 6.6.1", "values": {"formation energy": -0.768, "cohesive energy": 4.88}, "magnetic_order": "none"}, {"method": "r²SCAN+D3", "program": "our DFT code", "values": {"formation energy": -0.814}, "magnetic_order": "none", "vCPU_hours": 0.1, "longest_run": "Our DFT code, r²SCAN+D3 single point (17 atoms, 32 k-points, spin-polarised): 16 s on 4 vCPUs (Intel Xeon)"}, {"method": "r²SCAN+D4", "program": "our DFT code", "values": {"formation energy": -0.804}, "magnetic_order": "none", "vCPU_hours": 0.13, "longest_run": "Our DFT code, r²SCAN+D4 single point (17 atoms, 32 k-points, spin-polarised): 16 s on 4 vCPUs (Intel Xeon)"}, {"method": "r²SCAN+rVV10", "program": "our DFT code", "values": {"formation energy": -0.789, "cohesive energy": 5.12}, "magnetic_order": "none", "vCPU_hours": 0.098, "longest_run": "Our DFT code, r²SCAN+rVV10 single point (17 atoms, 5×5×5 k-mesh, spin-polarised, light settings): 9 s on 4 vCPUs (AMD EPYC)"}, {"method": "SCAN", "program": "VASP 6.6.1", "values": {"formation energy": -0.764}, "magnetic_order": "none"}], "hybrid functionals": [{"method": "B3LYP", "program": "our DFT code", "values": {"formation energy": -0.711}, "magnetic_order": "ferromagnetic, too faint to trust", "vCPU_hours": 4.0, "longest_run": "Our DFT code, B3LYP relaxation (17 atoms, 4×4×4 k-mesh, spin-polarised, 5 steps): 5.2 min on 16 vCPUs (AMD EPYC)"}, {"method": "HSE06", "program": "our DFT code", "values": {"formation energy": -0.861}, "magnetic_order": "none", "vCPU_hours": 1.8, "longest_run": "Our DFT code, HSE06 relaxation (17 atoms, 4×4×4 k-mesh, 5 steps): 2.9 min on 16 vCPUs (AMD EPYC)"}, {"method": "HSE06+D3", "program": "our DFT code", "values": {"formation energy": -0.955}, "magnetic_order": "none", "vCPU_hours": 1.5, "longest_run": "Our DFT code, HSE06+D3 relaxation (17 atoms, 4×4×4 k-mesh, 5 steps): 1.9 min on 16 vCPUs (AMD EPYC)"}, {"method": "HSEsol", "program": "our DFT code", "values": {"formation energy": -0.906}, "magnetic_order": "none", "vCPU_hours": 1.8, "longest_run": "Our DFT code, HSEsol relaxation (17 atoms, 4×4×4 k-mesh, 5 steps): 2.6 min on 16 vCPUs (AMD EPYC)"}, {"method": "PBE0", "program": "our DFT code", "values": {"formation energy": -0.875}, "magnetic_order": "ferromagnetic, too faint to trust", "vCPU_hours": 4.7, "longest_run": "Our DFT code, PBE0 relaxation (17 atoms, 4×4×4 k-mesh, spin-polarised, 5 steps): 6.1 min on 16 vCPUs (AMD EPYC)"}, {"method": "r²SCAN0", "program": "our DFT code", "values": {"formation energy": -0.916}, "magnetic_order": "ferromagnetic, too faint to trust", "vCPU_hours": 4.1, "longest_run": "Our DFT code, r²SCAN0 relaxation (17 atoms, 4×4×4 k-mesh, spin-polarised, 5 steps): 5.3 min on 16 vCPUs (AMD EPYC)"}, {"method": "r²SCANh", "program": "our DFT code", "values": {"formation energy": -0.828}, "magnetic_order": "ferromagnetic, too faint to trust", "vCPU_hours": 3.7, "longest_run": "Our DFT code, r²SCANh single point (17 atoms, 4×4×4 k-mesh, spin-polarised): 4.1 min on 16 vCPUs (Intel Xeon)"}]}, "without_a_value": [{"methods": ["OFR2 in VASP"], "why": "Our set-up doesn't run it."}], "notes_on_the_results": {"notes_on_several_methods": [{"methods": ["LDA", "AM05", "BLYP", "PBE", "PBEsol", "revPBE", "RPBE", "BEEF-vdW", "optB86b-vdW", "optB88-vdW", "PBE+D3", "rev-vdW-DF2", "revPBE+D3", "rVV10", "vdW-DF-cx", "vdW-DF2", "vdW-DF3-opt2", "MS2", "revTPSS", "r²SCAN", "r²SCAN+D3", "r²SCAN+D4", "r²SCAN+rVV10", "SCAN", "B3LYP", "HSE06", "HSE06+D3", "HSEsol", "PBE0", "r²SCAN0", "r²SCANh"], "note": "Its formation energy is from double hcp La (space group P6_3/mmc), hcp Ru (space group P6_3/mmc) and black P (space group Cmce; measured enthalpies usually start from red P or else from white P, which lies higher)."}]}}